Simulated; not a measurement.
{"formula": "KMgAlSb2", "space_group": "C2/m", "property": "electric field gradients and quadrupole couplings", "method": {"name": "r²SCAN+rVV10", "program": "dft", "known_error": "In our tests on 74 crystals, 83 quadrupole couplings of various elements lay typically 10% from the measured ones, and within 25% four times in five, though small ones can be far off."}, "notes": ["The gradients are for atoms at rest. Vzz is the tensor's principal value of largest size. A coupling is the size of eQVzz/h, for the isotope's tabulated quadrupole moment Q (Stone, IAEA, INDC(NDS)-0833, 2021). A site's number counts its element's sites in the structure's order.", "Spin–orbit coupling is left out, which can move the gradients at and beside Sb. In our tests it moved some heavy elements' by next to nothing, and Bi's in Bi₂Se₃ by over half.", "The remaining notes are on the crystal's structure and ground state.", "Without spin–orbit coupling, a narrow gap in r²SCAN+rVV10 of a compound of Sb, Te, Hg or Tl can be too wide as well as too narrow.", "With spin–orbit coupling a gap in r²SCAN+rVV10 is usually too narrow, so it needn't be nearer the real one than the gap without."], "caution": "Some of these results are doubtful; see the notes after them.", "values": {"sites": {"K": {"Vzz_1e21_V_per_m2": -0.6, "asymmetry": 0.67, "isotope": "39K", "quadrupole_coupling_size_MHz": 0.87, "highest_NQR_line_MHz": 0.467}, "Mg": {"Vzz_1e21_V_per_m2": -0.7, "asymmetry": 0.64, "isotope": "25Mg", "quadrupole_coupling_size_MHz": 3.35, "highest_NQR_line_MHz": 0.942}, "Al": {"Vzz_1e21_V_per_m2": -1.2, "asymmetry": 0.89, "isotope": "27Al", "quadrupole_coupling_size_MHz": 4.27, "highest_NQR_line_MHz": 1.15}, "Sb1": {"Vzz_1e21_V_per_m2": -15.3, "asymmetry": 0.63, "Vzz_axis": "along b", "isotope": "121Sb", "quadrupole_coupling_size_MHz": 200, "highest_NQR_line_MHz": 56.3}, "Sb2": {"Vzz_1e21_V_per_m2": 15.4, "asymmetry": 0.64, "Vzz_axis": "along b", "isotope": "121Sb", "quadrupole_coupling_size_MHz": 203, "highest_NQR_line_MHz": 56.9}}}, "structure": {"cell": {"a": 14.619, "b": 4.457, "c": 11.337, "beta": 122.9}, "sites": [["K", "4i", 0.177, 0, 0.1344], ["Mg", "4i", 0.3553, 0, 0.5819], ["Al", "4i", 0.0374, 0, 0.6894], ["Sb", "4i", 0.1582, 0, 0.576], ["Sb", "4i", 0.4439, 0, 0.1606]], "relaxed_in": "r²SCAN+rVV10", "starting_structure": "a calculated one from the Alexandria database"}, "ground_state": {"method": "r²SCAN+rVV10", "program": "dft", "energy_above_hull_meV_per_atom": 54, "magnetic_order": "none"}, "notes_on_the_results": {"notes": ["By Löwdin's projections, Sb1's p orbital along the axis of Vzz holds 1.65 electrons, and the two across it 1.39 each on average; Sb2's p orbital along the axis of Vzz holds 1.16 electrons, and the two across it 1.49 each on average. These counts move charge from anions to cations, so they compare only between sites with like neighbours, and to about 0.03 electron. In our tests such counts followed large changes of a gradient, but not always those of about 10%.", "Where the asymmetry is near 1, Vzz's sign and axis say little."]}, "run_times": {"this_property": ["r²SCAN+rVV10 single point with electric field gradients (10 atoms, 120 k-points): 32 s on 4 vCPUs (Intel Xeon).", "r²SCAN+rVV10 single point (10 atoms, 120 k-points): 35 s on 4 vCPUs (Intel Xeon).", "Together these used 4.5 vCPU-minutes."]}}